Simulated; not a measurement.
{"formula": "Bi7O5F11", "space_group": "C2", "property": "Seebeck coefficient against doping and temperature", "of": {"carriers": "electrons"}, "method": {"name": "Boltzmann equation at a constant relaxation time, on HSE06's bands with spin–orbit coupling, as our own script fitted them to its levels and r²SCAN's", "program": "The DFT code and BoltzTraP2 26.3.1", "known_error": "In our only tests with gaps over 1 eV in r²SCAN, on three oxides and TiCoSb, whose gaps reach 2.2 eV, it fell short of all 14 measured coefficients, typically by a third. Our checks add no k-points between the lines that a note describes, so a value can occasionally be off by several times what they show, above all where many bands cross near an edge, as in a supercell."}, "notes": ["Each mass is that of one parabolic band with as many electrons and the same conductivity or Seebeck coefficient.", "The values without an axis are for grains of all orientations side by side. In so low a symmetry the axes are the conductivity's principal ones, which are found anew at each doping and temperature.", "While one sign of carrier conducts, the coefficient depends on how the relaxation time changes with energy, and not on its length. The second set of values has scattering in proportion to the density of states, which in doped crystals missed measurements by more, nearly always falling short, and sometimes had the wrong sign.", "The highest power factor is sought among the dopings of 10¹⁷ to 10²¹ per cm³ that give the coefficient the carriers' own sign, and leave the Fermi level within 0.5 eV of the gap.", "Doping only moves the Fermi level in the static crystal's bands, which is crude at 10²¹ per cm³. Phonon drag and polarons are left out, and whether the crystal can be so doped or so heated isn't calculated.", "The remaining notes are on the crystal's structure and ground state.", "With spin–orbit coupling a gap in r²SCAN is usually too narrow, so it needn't be nearer the real one than the gap without."], "values": {"net_doping_per_cm3": [1e+18, 1e+19, 1e+20, 1e+21], "seebeck_coefficient_microvolt_per_K": {"300 K": [-605, -407, -216, -68], "600 K": [-693, -494, -298, -119], "900 K": [-739, -541, -343, -154]}, "seebeck_coefficient_with_scattering_by_density_of_states_microvolt_per_K": {"300 K": [-550, -352, -162, -11], "600 K": [-637, -438, -243, -75], "900 K": [-692, -494, -297, -117]}, "seebeck_coefficient_by_axis_microvolt_per_K": {"best conducting": {"300 K": [-596, -398, -205, -47], "600 K": [-673, -474, -278, -94], "900 K": [-716, -517, -320, -155]}, "second": {"300 K": [-612, -415, -223, -65], "600 K": [-695, -496, -300, -117], "900 K": [-740, -541, -344, -129]}, "third": {"300 K": [-616, -420, -235, -117], "600 K": [-737, -539, -344, -161], "900 K": [-779, -581, -383, -187]}}, "conductivity_over_relaxation_time_1e18_per_ohm_m_s": {"300 K": [0.011, 0.11, 1.0, 7.4], "600 K": [0.0079, 0.079, 0.77, 6.0], "900 K": [0.0061, 0.061, 0.6, 5.0]}, "conductivity_over_relaxation_time_by_axis_1e18_per_ohm_m_s": {"best conducting": {"300 K": [0.016, 0.16, 1.5, 9.1], "600 K": [0.011, 0.11, 1.0, 6.9], "900 K": [0.0074, 0.073, 0.71, 5.7]}, "second": {"300 K": [0.012, 0.12, 1.1, 8.6], "600 K": [0.0088, 0.088, 0.86, 6.8], "900 K": [0.0068, 0.068, 0.67, 5.5]}, "third": {"300 K": [0.0046, 0.046, 0.44, 4.4], "600 K": [0.0044, 0.044, 0.43, 4.2], "900 K": [0.0041, 0.041, 0.41, 4.0]}}, "fermi_level_above_the_conduction_band_bottom_eV": {"300 K": [-0.12, -0.06, 0.01, 0.12], "600 K": [-0.3, -0.18, -0.06, 0.09], "900 K": [-0.51, -0.33, -0.15, 0.06]}, "conductivity_mass_in_electron_masses": {"300 K": [2.6, 2.6, 2.7, 3.8], "600 K": [3.6, 3.6, 3.7, 4.7], "900 K": [4.6, 4.6, 4.7, 5.6]}, "seebeck_mass_in_electron_masses": {"300 K": [2.4, 2.4, 2.4, 2.3], "600 K": [2.3, 2.3, 2.3, 2.2], "900 K": [2.2, 2.2, 2.2, 2.1]}, "highest_power_factor_over_relaxation_time_1e10_W_per_m_K2_s": {"300 K": 5.4, "600 K": 9.8, "900 K": 12}, "doping_at_that_power_factor_per_cm3": {"300 K": 2e+20, "600 K": 5e+20, "900 K": 7e+20}, "seebeck_coefficient_at_that_power_factor_microvolt_per_K": {"300 K": -153, "600 K": -175, "900 K": -184}, "gap_of_these_bands_eV": 4.7}, "structure": {"cell": {"a": 13.547, "b": 5.536, "c": 9.178, "beta": 95.73}, "sites": [["Bi", "2a", 0, 0, 0], ["Bi", "4c", 0.0693, 0.6078, 0.7119], ["Bi", "4c", 0.1251, 0.0232, 0.4206], ["Bi", "4c", 0.193, 0.5953, 0.1392], ["O", "2b", 0, 0.8096, 0.5], ["O", "4c", 0.0573, 0.8233, 0.2257], ["O", "4c", 0.107, 0.7295, 0.9499], ["F", "2b", 0, 0.3037, 0.5], ["F", "4c", 0.0578, 0.3321, 0.2169], ["F", "4c", 0.1418, 0.972, 0.6918], ["F", "4c", 0.179, 0.2434, 0.981], ["F", "4c", 0.1894, 0.6587, 0.4643], ["F", "4c", 0.2439, 0.9671, 0.2419]], "relaxed_in": "r²SCAN", "starting_structure": "a measured one from the Crystallography Open Database"}, "ground_state": {"method": "r²SCAN", "program": "dft", "energy_above_hull_meV_per_atom": 0, "magnetic_order": "none"}, "notes_on_the_results": {"notes": ["The bands are r²SCAN's, corrected by a fit to HSE06's own levels at 36 k-points. Near the edges the fit misses a point that is left out of it by about 3 meV, on average.", "The bands have a gap of 4.70 eV, against a gap of 3.95 eV in r²SCAN with spin–orbit coupling.", "Within 0.3 eV of their bottom, the conduction bands have minima at a point near k = (0.83, 0, −0.31) (2 valleys, in one spin–orbit branch), at the zone-boundary point k = (1, 0, −0.5) (one valley, in one spin–orbit branch, 0.02 eV higher), at the zone-boundary point k = (1, 0, 0) (one valley, in one spin–orbit branch, 0.04 eV higher) and at a point near k = (0.81, 0, −0.31) (2 valleys, in one spin–orbit branch, 0.23 eV higher). Here k is in the reciprocal axes of the conventional cell. Valleys with a barrier of under 15 meV between them count as one. Where the coupling parts the spins, a valley that is named for a point may lie beside it. Where two bands cross, the interpolation can make the crossing look like a valley.", "The sums count the calculated bands' states within 1.2 eV of the band edges, with BoltzTraP2's limit on the Fermi function's argument (fd._FD_XMAX) set to 60. For the second set, our script finds the mean squared velocity at each energy in bins of 0.005 meV, on up to eight randomly shifted k-meshes.", "BoltzTraP2 interpolated the bands from 784 k-points that symmetry leaves distinct, and misses further points near the edges by about 1 meV. The crystal's lattice planes lie up to 9.1 Å apart, so each k-point near a band edge was put on a line of 16 across the zone, at right angles to those planes. As a check, the sums were repeated with lines of half as many, and with a Fourier series that is smoother from one line to the next, each time with other random shifts. That changes the given tables of Seebeck coefficients and conductivities by 1% or less, with a coefficient's size taken as at least 86 μV/K and at most 500.", "The remaining notes are on the crystal's structure and ground state.", "Without spin–orbit coupling, a wide gap in r²SCAN of an oxide of Bi is typically within about 10% of the measured edge of absorption."]}, "run_times": {"this_property": ["r²SCAN+SOC single point with band energies, 4 runs (23 atoms, 30 k-points): from 30 s (bands at 6 k-points) to 91 s (bands at 70 k-points) on 16 vCPUs (AMD EPYC), summing to 4.2 min.", "Gaussian-process model of a hybrid's correction to the bands, 3 runs: 2 to 3 s each on 4 vCPUs (Intel Xeon), summing to 8 s.", "HSE06+SOC single point with band energies, 5 runs (23 atoms, 15 k-points, bands at 6 k-points, light settings): 1.9 to 2.7 min each on 32 vCPUs, summing to 11 min.", "r²SCAN+SOC single point with band energies, 9 runs (23 atoms, 30 k-points): from 1.7 min to 4.8 min (both of those: bands at 72 k-points) on 16 vCPUs (Intel Xeon), summing to 32 min.", "BoltzTraP2, band interpolation and Boltzmann transport, 3 runs (23 atoms, 32 bands): from 33 s (400 irreducible k-points) to 46 s (784 irreducible k-points) on 4 vCPUs (AMD EPYC), summing to 2.0 min.", "BoltzTraP2, band interpolation and search for valleys (23 atoms, 32 bands, 139 irreducible k-points): 3 s on 4 vCPUs (AMD EPYC).", "Together these used 16 vCPU-hours."]}}